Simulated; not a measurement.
{"formula": "Bi2FePdO6", "space_group": "P2_1/c", "property": "orbital make-up of the electronic states", "method": {"name": "r²SCAN+U (U = 2.5 eV on Fe), with Löwdin's projections of the states", "program": "our DFT code", "known_error": "In our tests on eleven compounds of Cr to Ni, VASP's U, which acts on other orbitals than our DFT code's, gave the d states 1 to 9 points more of the valence edge, in one made the lowest empty state another band's, and moved the d states' centre up by up to 0.4 eV and the anion's p down by up to 0.6 in the five where those were compared, while another choice of orbitals often changes a share by 10 to 60% of itself."}, "notes": ["Our DFT code projects the states on free atoms' orbitals, made orthogonal by Löwdin's method, and our own script averages over energy, so counts and shares are approximate.", "A shell's centre is the mean energy of the middle 80% of its filled states, over all its element's atoms, and its marks are the means around their 10% and 90% points. Its count includes its share of the bonds, so a formally empty shell has one too.", "What a shell has below the lowest energy that is counted, as in the 2s bands of N, O and F, is left out, so its count can be short.", "Energies are from the valence-band top, and states are counted down to −12 eV, or −17 for Bi 6s. A shell may have gaps between its marks, so its centre is a mean and needn't be a level. Weight in a distant band can pull a mark far out, and the centre too.", "The U lowers the filled states of the shell that it acts on and raises the empty ones, so these figures depend on its size.", "The shares of the highest filled and the lowest empty state are means over any states that are degenerate with them. Those within 0.3 eV can differ, since a flatter band nearby can outweigh that state.", "The rest of the states lies in shells that aren't named, such as most elements' outer s, or in no orbital, as between the atoms. Most metals' empty p shells aren't projected on, so their neighbours' counts and shares take in part of that weight.", "These states are calculated without spin–orbit coupling, which would split Bi 6p.", "The remaining notes are on the crystal's structure and ground state.", "r²SCAN+U can choose the wrong magnetic order, or give one to a crystal that really has none."], "caution": "The crystal's structure or ground state is in some doubt; see the notes after the results.", "structure": {"cell": {"a": 5.44, "b": 5.966, "c": 9.378, "beta": 125.02}, "sites": [["Bi", "4e", 0.2743, 0.0626, 0.7617], ["Fe", "2a", 0, 0, 0], ["Pd", "2d", 0.5, 0, 0.5], ["O", "4e", 0.1447, 0.0401, 0.2508], ["O", "4e", 0.2517, 0.7115, 0.0582], ["O", "4e", 0.3458, 0.1677, 0.0342]], "relaxed_in": "r²SCAN+U (U = 2.5 eV on Fe)", "starting_structure": "a calculated one from the Alexandria database"}, "values": {"filled_shells": {"Bi 6s": {"electrons_per_atom": 1.8, "centre_eV": -9.03, "lower_mark_eV": -10.8, "upper_mark_eV": -1.5}, "Bi 6p": {"electrons_per_atom": 1.3, "centre_eV": -4.57, "lower_mark_eV": -6.6, "upper_mark_eV": -2.1}, "Fe 3d": {"electrons_per_atom": 5.7, "centre_eV": -6.44, "lower_mark_eV": -7.7, "upper_mark_eV": -2.4}, "Pd 4d": {"electrons_per_atom": 8.2, "centre_eV": -3.45, "lower_mark_eV": -6.2, "upper_mark_eV": -1.1}, "O 2p": {"electrons_per_atom": 5.0, "centre_eV": -3.66, "lower_mark_eV": -6.6, "upper_mark_eV": -1.3}}, "shares_within_0.3_eV_of_the_valence_band_top_percent": {"O 2p": 53, "Pd 4d": 35, "Fe 3d": 5, "Bi 6s": 3, "Bi 6p": 1, "the rest": 5}, "shares_within_0.3_eV_of_the_conduction_band_bottom_percent": {"Pd 4d": 41, "O 2p": 35, "Fe 3d": 12, "Bi 6p": 2, "Bi 6s": 1, "the rest": 9}, "shares_of_the_highest_filled_state_percent": {"O 2p": 54, "Pd 4d": 39, "Bi 6p": 1, "Fe 3d": 1, "Bi 6s": 1, "the rest": 5}, "shares_of_the_lowest_empty_state_percent": {"Pd 4d": 38, "O 2p": 28, "Fe 3d": 23, "Bi 6p": 2, "the rest": 8}}, "ground_state": {"method": "r²SCAN+U", "program": "our DFT code", "energy_above_hull_meV_per_atom": 84, "magnetic_order": "antiferromagnetic"}, "notes_on_the_results": {"notes": ["The remaining notes are on the crystal's structure and ground state.", "The crystal has moments on Pd, which has no U, and in our tests on such compounds the gap in r²SCAN+U was typically a third of HSE06's."]}, "run_times": {"this_property": ["Our DFT code, r²SCAN+U single point with density of states (20 atoms, 120 k-points, 800-point k-mesh for the density of states, spin-polarised): 6.8 min on 16 vCPUs (Intel Xeon)."]}}